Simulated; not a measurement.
{"formula": "AlCrW2O8", "space_group": "P2/c", "property": "orbital make-up of the electronic states", "method": {"name": "r²SCAN+U (U = 1 eV on Cr and 3 eV on W), with Löwdin's projections of the states", "program": "our DFT code", "known_error": "In our tests on eleven compounds of Cr to Ni, VASP's U, which acts on other orbitals than our DFT code's, gave the d states 1 to 9 points more of the valence edge, in one made the lowest empty state another band's, and moved the d states' centre up by up to 0.4 eV and the anion's p down by up to 0.6 in the five where those were compared, while another choice of orbitals often changes a share by 10 to 60% of itself."}, "notes": ["Our DFT code projects the states on free atoms' orbitals, made orthogonal by Löwdin's method, and our own script averages over energy, so counts and shares are approximate.", "A shell's centre is the mean energy of the middle 80% of its filled states, over all its element's atoms, and its marks are the means around their 10% and 90% points. Its count includes its share of the bonds, so a formally empty shell has one too.", "What a shell has below the lowest energy that is counted, as in the 2s bands of N, O and F, is left out, so its count can be short.", "Energies are from the valence-band top, and states are counted down to −12 eV. A shell may have gaps between its marks, so its centre is a mean and needn't be a level. Weight in a distant band can pull a mark far out, and the centre too.", "The U lowers the filled states of the shell that it acts on and raises the empty ones, so these figures depend on its size.", "The shares of the highest filled and the lowest empty state are means over any states that are degenerate with them. Those within 0.3 eV can differ, since a flatter band nearby can outweigh that state.", "The rest of the states lies in shells that aren't named, such as most elements' outer s, or in no orbital, as between the atoms. Most metals' empty p shells aren't projected on, so their neighbours' counts and shares take in part of that weight.", "These states are calculated without spin–orbit coupling, which would split W 5d.", "The remaining notes are on the crystal's structure and ground state.", "The gap in r²SCAN+U may be too narrow, but a U on Mo or W can also open a gap in a crystal that is really a metal.", "The magnetic orders were compared without spin–orbit coupling, which is strong on W, and can change which is lowest.", "r²SCAN+U can choose the wrong magnetic order, or give one to a crystal that really has none."], "caution": "The crystal's structure or ground state is in some doubt; see the notes after the results.", "values": {"filled_shells": {"Al 3p": {"electrons_per_atom": 0.6, "centre_eV": -6.11, "lower_mark_eV": -7.7, "upper_mark_eV": -3.2}, "Cr 3d": {"electrons_per_atom": 4.1, "centre_eV": -3.04, "lower_mark_eV": -6.5, "upper_mark_eV": -1.1}, "W 5d": {"electrons_per_atom": 3.2, "centre_eV": -5.06, "lower_mark_eV": -7.6, "upper_mark_eV": -0.3}, "O 2p": {"electrons_per_atom": 5.0, "centre_eV": -4.58, "lower_mark_eV": -7.2, "upper_mark_eV": -2.3}}, "shares_within_0.3_eV_of_the_valence_band_top_percent": {"W 5d": 51, "O 2p": 39, "Cr 3d": 5, "Al 3p": 1, "the rest": 3}, "shares_within_0.3_eV_of_the_conduction_band_bottom_percent": {"W 5d": 55, "Cr 3d": 23, "O 2p": 16, "Al 3p": 1, "the rest": 5}, "shares_of_the_highest_filled_state_percent": {"W 5d": 47, "O 2p": 42, "Cr 3d": 7, "Al 3p": 1, "the rest": 3}, "shares_of_the_lowest_empty_state_percent": {"W 5d": 54, "Cr 3d": 25, "O 2p": 16, "Al 3p": 1, "the rest": 5}}, "structure": {"cell": {"a": 4.989, "b": 5.464, "c": 10.265, "beta": 118.2}, "sites": [["Al", "2e", 0, 0.15, 0.25], ["Cr", "2f", 0.5, 0.8594, 0.25], ["W", "4g", 0.2602, 0.338, 0.0032], ["O", "4g", 0.2025, 0.384, 0.6101], ["O", "4g", 0.2095, 0.1169, 0.138], ["O", "4g", 0.2688, 0.1227, 0.8643], ["O", "4g", 0.2951, 0.3716, 0.3778]], "relaxed_in": "r²SCAN+U (U = 1 eV on Cr and 3 eV on W)", "starting_structure": "a calculated one from the Materials Project"}, "ground_state": {"method": "r²SCAN+U", "program": "our DFT code", "energy_above_hull_meV_per_atom": 48, "magnetic_order": "antiferromagnetic"}, "notes_on_the_results": {"notes": ["The remaining notes are on the crystal's structure and ground state.", "The electrons with a U may settle in several states, and this is the lowest that a search found in this cell.", "A U works against bonds between atoms of Mo or W, and favours moments in their place: in our tests with r²SCAN, it removed the pairs of MoO₂'s measured structure, and took the real La₂Mo₂O₇ from 9 to 67 meV per atom above the hull. Here such atoms have moments and lie near enough to bond, so those moments, the structure and any gap may be false, and the crystal may seem more stable than it is."]}, "run_times": {"this_property": ["Our DFT code, r²SCAN+U single point with density of states (48 atoms, 48 k-points, 384-point k-mesh for the density of states, spin-polarised): 11 min on 16 vCPUs (AMD EPYC)."]}}